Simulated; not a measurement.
{"formula": "Y3Au4Ge4", "space_group": "Immm", "property": "relaxed structure and formation energy", "method": {"name": "r²SCAN", "program": "our DFT code", "known_error": "On alloys and other crystals with few anions or none in our tests, it missed measured formation enthalpies by 0.05 eV per atom and volumes by 1.5% on average. Its competing phases and elements may have used any of our builds. Put on one zero, their energies agreed within 0.13 meV per atom in nine of ten, but about one magnetic run in fifty ended in another state."}, "notes": ["A learned potential took the relaxation's first steps, and DFT finished it. No distortion of lower symmetry was looked for, except any that an order of spins or orbitals brings, so the crystal may be unstable against one.", "The values with spin–orbit coupling rest on a further run, with no atom moved. All the others leave it out. In our tests on six compounds, our DFT code and VASP differed by 0.01 eV per atom on average in the coupling's effect on the formation energy.", "The hull is built from a list of measured and predicted phases of these elements, in the same method. Most of those were relaxed by a learned potential and then loosely by DFT, which in a few left the potential's cell as it was.", "In our tests the cohesive energies of 22 transition metals missed by 0.4 eV per atom on average, and a compound carries its elements' errors in proportion.", "The states at the Fermi level are averaged over about 0.1 eV.", "A label such as Y1 counts that element's sites, in the structure's order.", "The formation energy is relative to hcp Y (ferromagnetic in r²SCAN, unlike the real metal; the moments lower that metal by about 40 meV per Y atom), fcc Au and diamond Ge.", "Our list of phases has no other structure of this formula, so none was compared."], "values": {"formation_energy_eV_per_atom": -0.733, "energy_above_hull_meV_per_atom": 32, "cohesive_energy_eV_per_atom": 4.51, "band_gap_eV": 0.0, "states_at_fermi_level_per_eV_per_atom": 0.2, "unenhanced_sommerfeld_coefficient_mJ_per_K2_per_mol_of_atoms": 0.48, "density_g_per_cm3": 10.12, "volume_Å3_per_atom": 20.07, "magnetic_order": "none", "formation_energy_with_spin_orbit_eV_per_atom": -0.747, "band_gap_with_spin_orbit_eV": 0.0, "states_at_fermi_level_with_spin_orbit_per_eV_per_atom": 0.21, "dimensions_of_bonding": 3, "is_polar": false, "nearest_neighbours_Å": {"Au–Ge": 2.55, "Y–Au": 3.07, "Y–Ge": 3.11}, "neighbours": {"Y1": "6 Ge (4 at 3.11 and 2 at 3.14 Å) and 8 Au at 3.53 Å", "Y2": "6 Au (4 at 3.07 and 2 at 3.31 Å), 6 Ge at 3.13 Å and 1 Y at 3.70 Å [2 more Ge at 3.74 Å]", "Au": "4 Ge (1 at 2.55, 2 at 2.69 and 1 at 2.71 Å), 1 Au at 2.82 Å and 5 Y (2 at 3.07, 1 at 3.31 and 2 at 3.53 Å) [2 more Au at 3.33 Å]", "Ge1": "2 Au at 2.55 Å, 1 Ge at 2.57 Å and 6 Y (2 at 3.11 and 4 at 3.13 Å)", "Ge2": "6 Au (4 at 2.69 and 2 at 2.71 Å) and 3 Y (2 at 3.13 and 1 at 3.14 Å) [2 more Y at 3.74 Å]"}, "lowest_mixture_of_other_formulas": [{"formula": "YAuGe", "space_group": "P6_3mc", "share_of_atoms": 0.545, "formation_energy_eV_per_atom": -0.919, "structure_is_from": "the Materials Project"}, {"formula": "YAu2Ge", "space_group": "Pnma", "share_of_atoms": 0.364, "formation_energy_eV_per_atom": -0.725, "structure_is_by_analogy": true}, {"formula": "Ge", "share_of_atoms": 0.091}], "energy_above_that_mixture_meV_per_atom": 32}, "structure": {"cell": {"a": 4.334, "b": 7.02, "c": 14.515}, "sites": [["Y", "2a", 0, 0, 0], ["Y", "4j", 0.5, 0, 0.3725], ["Au", "8l", 0, 0.2993, 0.3339], ["Ge", "4h", 0, 0.183, 0.5], ["Ge", "4i", 0, 0, 0.2165]], "relaxed_in": "r²SCAN", "before_relaxation": {"source": "a guess, made by putting other elements into another crystal's structure, and relaxing or resizing it with learned potentials", "space_group": "Immm", "cell": {"a": 4.345, "b": 7.001, "c": 14.473}, "sites": [["Y", "2a", 0, 0, 0], ["Y", "4j", 0.5, 0, 0.3739], ["Au", "8l", 0, 0.2981, 0.3311], ["Ge", "4h", 0, 0.1841, 0.5], ["Ge", "4i", 0, 0, 0.2153]]}}, "notes_on_the_results": {"notes": ["The relaxed crystal is itself among the listed phases, one built by analogy with a form of Y₃Cu₄Ge₄.", "No lower state came from starting with parallel spins."]}, "run_times": {"relaxation_and_ground_state": ["The learned potential PET-MAD, first guess at the structure, which DFT may not use (11 atoms): 14 s on 4 vCPUs (AMD EPYC).", "Our DFT code, r²SCAN single point, 5 runs (11 atoms): from 11 s (135 k-points, light settings) to 28 s (48 k-points, spin-polarised) on 4 vCPUs (AMD EPYC), summing to 94 s.", "Our DFT code, r²SCAN relaxation (11 atoms, 200 k-points, 5 steps): 8 s on 16 vCPUs (AMD EPYC).", "Our DFT code, r²SCAN single point with band energies (11 atoms, 192 k-points, bands at 171 k-points): 14 s on 16 vCPUs (AMD EPYC).", "Our DFT code, r²SCAN single point with density of states (11 atoms, 80 k-points, 640-point k-mesh for the density of states): 11 s on 16 vCPUs (AMD EPYC).", "Our DFT code, r²SCAN+SOC single point with density of states (11 atoms, 80 k-points, 640-point k-mesh for the density of states): 31 s on 16 vCPUs (AMD EPYC).", "Together these used 24 vCPU-minutes."]}}